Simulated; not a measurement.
{"film": "amorphous In–Ga–Zn oxide (In:Ga:Zn = 3:1:1)", "defect": "one H in an oxygen vacancy", "method": "Plane-wave PAW DFT in VASP 6.6.1, with the potentials In_d, Ga_d_GW, Zn, O and H, at 450 eV, in a periodic amorphous cell of about 72 metal atoms, made self-consistent at the one k-point (¼, ¼, ¼). Each run begins with a rough one in PBEsol, which in a charged cell gives a BRMIX warning, as it starts from neutral atoms. Every run is a single point at a structure that r²SCAN relaxed in our DFT code, in a cell that a learned potential had quenched. A defect's structure is a minimum from a search about one site. It needn't be the lowest there, nor its charge the stable one. The cell has one defect for about 100 O, and a uniform background cancels any charge. Its O are matched to the perfect film's by the least movement, which also names any vacant site, and a distance from the defect is from the nearest of that site and its H. r²SCAN and LAK are meta-GGAs, and HSE06 is a screened hybrid. A quadrupole coupling, as NMR sees it, is C_Q = eQV_zz/h, where V_zz is the largest principal value in size of the electric field gradient at the nucleus, with the atoms at rest and no spin. η is that tensor's asymmetry, from 0 to 1, and near 1 the sign of C_Q means little. Q is 2.85783 for ²H, −25.58 for ¹⁷O, 772 for ¹¹⁵In, 107 for ⁷¹Ga and 122 for ⁶⁷Zn, in mb (Pyykkö, Mol. Phys. 116, 1328, 2018), the last good to 8%. The cores are frozen, so their polarisation is left out. The atoms described are any H, any hydroxyl's O, the nearest metal to any H on metal and, where electrons are trapped, the nearby metal or pair of metals whose spheres gain most s electrons in r²SCAN. Beside an H, those must also match the metals that hold the electrons in our DFT code. If that leaves no O or no metal, the most changed one is added, which is that within 4 Å whose 1s level the defect moves most, up or down. In, Ga and Zn count as bonded to O within 2.65, 2.35 and 2.5 Å, and to H within 2.45, 2.2 and 2.25, and H to O within 1.3.", "film's_making": "The film is modelled by 8 cubic, periodic and stoichiometric cells of 168 atoms, with no surface and no hydrogen of their own. A learned potential cooled each from a melt, at 10 K/ps from 1,900 to 700 K, at no pressure. r²SCAN relaxed the cells to zero pressure, though a cube keeps a shear stress of about 1 GPa, and aged them: it put a vacancy (neutral, and +2) or a proton at each O, or a hydride beside each metal atom, relaxed, undid that and relaxed again, and kept any form that was over 0.04 eV lower with no O–O or metal–metal bond. A wider search can still find lower ones. A sputtered or ALD film isn't made so, and its structure may differ.", "known_errors": "Against PySCF's r²SCAN with all electrons in 11 small molecules, the gradients at In, Ga and Zn were on average 10 to 12% too small with the usual potentials, and 2 to 4% with semicore ones, which free the next s and p shells. With either they were about 4% too small at O, and 3% too large at H. In four cells of amorphous InGaZnO₄, semicore potentials raised In's by 10%, Ga's by 9% and Zn's by 4%. No value here is corrected for that. In five defects' cells with the usual potentials, a cutoff of 600 eV or four k-points moved an element's in r²SCAN by under 1% on average. No larger cell was tried, and no second code has repeated a film.", "lab_check": "Against seven measured couplings of Zn, Ga and O in crystalline oxides and hydroxides, r²SCAN's median miss was 20%, which misses our bar of 15%, LAK's 20% and HSE06's 18%. r²SCAN's were 20 to 26% too small at three Ga, 43% at the one Zn, and up to 17% too large at three O. With semicore potentials, which we tried afterwards, its median miss was 18%. We found none at In or H, or in a film.", "series": "Quadrupole couplings: single H atoms in oxygen vacancies in amorphous In–Ga–Zn oxide (In:Ga:Zn = 3:1:1)", "cell": {"name": "cell 1, site 124", "atoms_with_no_defect": "In42 Ga14 Zn14 O98", "side_Å": 13.01, "film's_density_g/cm³": 6.27}, "charge": "+1", "hydrogen_is": "H on metal", "metals_about_the_vacant_site_in_the_perfect_film": "InZn3", "atoms_within_4_Å_of_the_defect_or_described_below,_by_their_numbers_in_this_cell,_xyz_in_Å": "the vacant site: -3.17 -2.23 0.50; H 167: 0.00 0.00 0.00; In 21: -1.77 -0.33 -0.27; In 25: 1.54 -0.97 -0.64; Zn 59: -1.77 -3.24 1.44; Zn 61: -4.43 -3.28 1.76; O 76: -1.56 -1.29 1.70; O 151: -4.60 -1.36 2.03; Zn 58: -3.75 -2.69 -1.81; O 146: -1.89 -1.90 -1.67; O 91: -3.20 -4.68 1.22; O 162: 2.50 0.94 -0.29; O 121: 1.13 0.13 -2.50; O 78: 1.89 -1.70 1.27; O 127: -5.27 -1.58 -1.30; O 113: -3.63 0.63 0.39; O 70: -0.66 -3.65 -0.01; O 158: -2.03 1.11 -1.80; O 105: 0.96 0.67 2.69; In 9: -5.49 -0.38 0.39; In 7: 0.44 -1.32 2.67; In 24: 1.95 2.01 1.50; In 22: -3.02 -0.04 2.82; O 109: -5.84 -4.06 0.62; O 117: -3.31 -4.56 -1.83; O 106: 1.20 -2.58 -1.89; In 35: -0.52 1.53 -3.12; In 11: -4.56 -5.45 -0.36; O 141: -1.81 1.60 2.75; O 159: -1.45 -4.03 3.21; Ga 45: -0.54 -3.31 -1.87; O 119: -3.19 -1.55 4.29; In 32: 2.56 1.72 -2.36; O 111: 0.96 3.69 0.86; O 96: 0.80 3.05 -2.39; O 114: -5.55 -3.61 3.38", "nuclei": [{"nucleus": "²H of atom 167", "is": "an H on metal", "neighbours_(and_how_many_O_each_metal_has)": "In at 1.82 Å (4 O), In at 1.93 Å (5 O); nearest O at 2.64 and 2.68 Å", "C_Q_MHz": {"r²SCAN": 0.062, "LAK": 0.065, "HSE06": 0.064}, "η": {"r²SCAN": 0.25, "LAK": 0.24, "HSE06": 0.27}}, {"nucleus": "¹⁷O of atom 151", "is": "the most changed O within 4 Å", "neighbours_(and_how_many_O_each_metal_has)": "Zn at 1.95 Å (4 O), In at 2.11 Å (5 O), In at 2.15 Å (6 O), In at 2.20 Å (6 O)", "from_the_defect_Å": 2.27, "in_the_perfect_film": "In at 2.05 Å (5 O), In at 2.11 Å (6 O), Zn at 2.13 Å (5 O), In at 2.15 Å (6 O)", "moved_from_there_Å": 0.95, "in_the_perfect_film_in_r²SCAN": {"C_Q_MHz": 3.69, "η": 0.52}, "C_Q_MHz": {"r²SCAN": 1.93, "LAK": -1.96, "HSE06": 1.95}, "η": {"r²SCAN": 1.0, "LAK": 0.92, "HSE06": 0.87}}, {"nucleus": "¹¹⁵In of atom 21", "is": "the nearest metal to an H on metal", "neighbours": "O at 2.10, 2.11, 2.20 and 2.21 Å; H at 1.82 Å; nearest metal In at 3.24 Å", "from_the_defect_Å": 1.82, "in_the_perfect_film": "O at 2.06, 2.14, 2.15, 2.15 and 2.19 Å; nearest metal Zn at 2.98 Å", "moved_from_there_Å": 0.37, "in_the_perfect_film_in_r²SCAN": {"C_Q_MHz": -103, "η": 0.98}, "C_Q_MHz": {"r²SCAN": -118, "LAK": -116, "HSE06": -124}, "η": {"r²SCAN": 0.7, "LAK": 0.71, "HSE06": 0.67}}], "other_atoms_within_4_Å": {"columns": "the atom (and its neighbours), its distance from the defect in Å, C_Q in MHz in the perfect film in r²SCAN, the same here in r²SCAN, LAK and HSE06, and η here in r²SCAN", "rows": ["In 25 (5 O and 1 H, was 5 O) 1.93 -211 262 258 273 0.41", "Zn 59 (4 O) 1.96 21.2 27.5 28.0 27.7 0.44", "Zn 61 (4 O, was 5 O) 2.07 27.4 -18.0 -18.4 -19.4 0.66", "O 76 (In3Zn, was In3) 2.22 6.25 2.65 2.55 2.68 0.87", "Zn 58 (4 O, was 5 O) 2.43 -21.3 -19.6 -19.8 -20.7 0.80", "O 146 (InGaZn2) 2.54 -3.01 -3.00 -2.89 -3.17 0.81", "O 91 (In2Zn2, was In2Zn) 2.55 -2.14 4.02 3.81 4.19 0.91", "O 162 (In4) 2.68 -2.41 -2.30 -2.27 -2.35 0.35", "O 121 (In4) 2.75 1.11 1.41 1.30 1.55 0.93", "O 78 (In3, was In4) 2.84 2.90 4.56 4.08 4.89 0.23", "O 127 (InZn2, was In2Zn2) 2.84 -3.11 -2.80 -2.62 -2.97 0.94", "O 113 (In4) 2.91 -2.73 3.26 2.97 3.52 0.86", "O 70 (InGaZn) 2.92 3.02 4.61 4.24 4.88 0.42", "O 158 (In3) 2.93 5.07 4.72 4.22 5.05 0.46", "O 105 (In3) 2.94 4.04 4.99 4.51 5.30 0.53", "In 9 (5 O) 2.97 154 -173 -169 -181 0.57", "In 7 (5 O, was 6 O) 3.01 216 -234 -232 -247 0.95", "In 24 (5 O) 3.18 -322 258 254 274 0.79", "In 22 (6 O) 3.19 -301 -330 -327 -351 0.46", "O 109 (In3Zn) 3.24 -2.05 -2.06 -1.95 -2.23 0.31", "O 117 (In2Zn) 3.29 -2.63 3.37 3.20 3.48 0.56", "O 106 (In2GaZn) 3.42 2.91 2.44 2.28 2.51 0.19", "In 35 (5 O) 3.51 113 150 149 158 0.93", "In 11 (5 O) 3.61 -107 237 233 253 0.85", "O 141 (In2Zn) 3.66 -4.99 4.71 4.36 4.94 0.83", "O 159 (In3Zn) 3.68 2.67 1.89 1.73 2.03 0.62", "Ga 45 (5 O) 3.70 16.1 14.9 15.0 15.5 0.59", "O 119 (In3Ga, was In3Zn) 3.85 2.07 -1.38 -1.20 -1.54 0.89", "In 32 (6 O) 3.88 -125 -180 -179 -191 0.94", "O 111 (In2Zn) 3.91 4.93 4.83 4.32 5.12 0.59", "O 96 (In3Zn) 3.96 -2.34 -2.32 -2.12 -2.40 0.40", "O 114 (In2GaZn) 3.99 2.36 2.24 2.09 2.38 0.29"]}, "run_times": ["r²SCAN ground state, with core levels and field gradients, in VASP, 2 runs (168 atoms): 529 to 733 s each on 16 vCPUs (AMD EPYC, Intel Xeon).", "LAK ground state, with core levels and field gradients, in VASP (168 atoms): 728 s on 16 vCPUs (AMD EPYC).", "HSE06 ground state, with core levels and field gradients, in VASP (168 atoms): 2,246 s on 16 vCPUs (AMD EPYC)."]}